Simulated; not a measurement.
{"formula": "Gd4MgRh", "space_group": "F-43m", "property": "Bader charges", "method": {"name": "r²SCAN, with Bader's analysis of an all-electron density by linearised augmented plane waves (LAPW), on the structure that was relaxed by PAW", "program": "The DFT code, after a first analysis in the DFT code", "known_error": "LAPW is used since a first analysis by PAW showed a very flat density between the atoms. There a small change of the density can create, remove or multiply the electrons outside the atoms, and the DFT code warns that even a small error or strain can change an atom's charge by over 1 e. We give no figure for LAPW's own error, and these values are for one functional, one volume and one k-mesh, and for its default basis. A larger basis can still change or remove a faint maximum."}, "notes": ["Sites are numbered by element in the order of the structure's list, and are given only where an element's atoms differ by 0.05 e or more.", "A range is over the atoms of one site, which the magnetic order or its distortion makes unlike.", "A Bader charge is not an oxidation state: in a salt it's usually smaller, and in an alloy it also counts how the atoms share the space.", "Our own script averages the atoms' charges, and gives any maximum of the density on a bond between two like atoms of a non-metal or metalloid to those atoms.", "Electrons between the atoms, as in an electride, count as an atom's unless the density has a maximum there.", "The remaining notes are on the crystal's structure and ground state.", "r²SCAN can choose the wrong magnetic order in a metal."], "caution": "The crystal's structure or ground state is in some doubt; see the notes after the results.", "values": {"mean_charges_e": {"Gd": 0.73, "Mg": -0.64, "Rh": -2.29}, "charges_of_unlike_sites_e": {"Gd1": 1.06, "Gd2": {"from": 0.36, "to": 0.44}, "Gd3": 0.85, "Mg": {"from": -0.72, "to": -0.42}}, "mean_basin_volumes_Å3": {"Gd": 26.4, "Mg": 28.4, "Rh": 32.1}}, "structure": {"cell": {"a": 13.855}, "sites": [["Gd", "16e", 0.0959, 0.0959, 0.0959], ["Gd", "24f", 0.3133, 0, 0], ["Gd", "24g", 0.5621, 0.25, 0.25], ["Mg", "16e", 0.329, 0.329, 0.329], ["Rh", "16e", 0.8914, 0.8914, 0.8914]], "relaxed_in": "r²SCAN", "starting_structure": "a calculated one from the Materials Project"}, "ground_state": {"method": "r²SCAN", "program": "dft", "energy_above_hull_meV_per_atom": 0, "magnetic_order": "ferrimagnetic", "kind_of_order_is_decided_in_this_method": false}, "notes_on_the_results": {"notes": ["LAPW finds no maxima of the density that belong to no atom, but a small change of the density could create some.", "A run by PAW on the same build, with a cutoff of 700 eV, has no electrons outside the atoms, and the same charges within 0.02 e.", "The LAPW run was spin-polarised, and its cell of 24 atoms ended with an absolute magnetisation of 124.92 μB, for the first analysis's 124.93.", "The remaining notes are on the crystal's structure and ground state.", "The magnetic order is undecided, since the lowest states are too close to rank with confidence.", "In its magnetic order, a distortion strains the crystal by up to 0.4% and shifts atoms by up to 0.05 Å, which is averaged out in the structure that is given."]}, "run_times": {"this_property": ["r²SCAN single point with Bader charges (24 atoms, 128 k-points, spin-polarised): 4.0 min on 16 vCPUs (AMD EPYC).", "r²SCAN all-electron LAPW single point with Bader charges (24 atoms, 128 k-points, spin-polarised): 31 min on 16 vCPUs (Intel Xeon).", "r²SCAN single point with Bader charges (24 atoms, 128 k-points, spin-polarised, 700 eV cutoff): 3.0 min on 16 vCPUs (Intel Xeon).", "Together these used 10 vCPU-hours."]}}